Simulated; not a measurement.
{"formula": "RbLiFe2Br8", "space_group": "C2/m", "property": "effective masses", "method": {"name": "r²SCAN+U+rVV10 without spin–orbit coupling or phonons, as the bare bands' conductivity masses, averaged over each edge's carriers at 300 K", "program": "The DFT code and BoltzTraP2 26.3.1"}, "notes": ["A carrier's mass is the harmonic mean over directions.", "The distance to the next band is the least at one k-point, among the states within 0.1 eV of the edge.", "The masses are averaged over magnetic domains.", "The moments are held in their order, which a real crystal may have lost at 300 K. Another order, even of nearly the same energy, can halve or double a heavy mass.", "Values are capped at 50 mₑ. A heavier mass is only rough, and the interpolation's noise can make it far too light.", "These masses can depend strongly on the U, and with the same U two codes differed by a quarter in one of our tests. Real carriers in such a crystal may hop as small polarons, which are left out.", "The remaining notes are on the crystal's structure and ground state.", "In our tests on five chlorides and bromides, the gap in r²SCAN with a U was up to 1.5 eV too narrow.", "r²SCAN+U+rVV10 can choose the wrong magnetic order, or give one to a crystal that really has none."], "caution": "Some of these results are doubtful; see the notes after them.", "values": {"electron_mass_mₑ": 38, "electron_masses_by_direction_mₑ": {"at 5° from the normal to the bc plane": 28, "along b": 37, "at 5° from c": "over 50"}, "electron_density_of_states_mass_mₑ": 15, "effective_density_of_conduction_states_at_300_K_per_cm3": 1.5e+21, "distance_to_the_next_conduction_band_of_its_spin_eV": 0.0, "hole_mass_mₑ": 3.1, "hole_masses_by_direction_mₑ": {"along b": 1.2, "along a": 7.4, "normal to the ab plane": "over 50"}, "hole_density_of_states_mass_mₑ": 4.5, "effective_density_of_valence_states_at_300_K_per_cm3": 2.4e+20, "distance_to_the_next_valence_band_of_its_spin_eV": 0.04}, "structure": {"cell": {"a": 10.771, "b": 7.572, "c": 9.639, "beta": 99.9}, "sites": [["Rb", "2a", 0, 0, 0], ["Li", "2c", 0, 0, 0.5], ["Fe", "4i", 0.3974, 0, 0.7121], ["Br", "4i", 0.2481, 0, 0.5054], ["Br", "4i", 0.3174, 0, 0.924], ["Br", "8j", 0.0306, 0.2506, 0.7108]], "relaxed_in": "r²SCAN+U+rVV10 (U = 2.5 eV on Fe)", "starting_structure": "a calculated one from the Alexandria database"}, "ground_state": {"method": "r²SCAN+U+rVV10", "program": "dft", "energy_above_hull_meV_per_atom": 35, "magnetic_order": "antiferromagnetic"}, "notes_on_the_results": {"notes": ["Electrons: 28.0 mₑ at 5° from the normal to the bc plane, 36.8 along b and 58 at 5° from c, with a harmonic mean of 37.5. Their density-of-states mass, with all bands and valleys, is 15.5 mₑ. At the edge's own wavevector, the next band of its spin lies 0.03 eV higher. Among the states within 0.1 eV of the edge, that vertical distance falls to zero.", "Holes: 1.20 mₑ along b, 7.41 along a and 84 normal to the ab plane, with a harmonic mean of 3.05. Their density-of-states mass, with all bands and valleys, is 4.52 mₑ. At the edge's own wavevector, the next band of its spin lies 0.13 eV lower. Among the states within 0.1 eV of the edge, that vertical distance falls to about 0.04 eV.", "The magnetic cell is twice as large as the crystal's primitive cell. That folds the bands, so the next band can be the same one, brought from another wavevector."], "on_the_method": {"known_error": "We have no test on magnets or on bands as narrow as its electrons' and holes', whose masses depend strongly on the functional and the U, and whose real carriers often hop as small polarons."}}, "run_times": {"this_property": ["r²SCAN+U+rVV10 single point with band energies, 5 runs (24 atoms, 54 k-points, spin-polarised): from 75 s (bands at 20 k-points) to 7.2 min (bands at 320 k-points) on 16 vCPUs (Intel Xeon), summing to 15 min.", "BoltzTraP2, band interpolation and Boltzmann transport (24 atoms, 36 bands, 331 irreducible k-points): 8 s on 4 vCPUs (AMD EPYC).", "Together these used 4.1 vCPU-hours."]}}